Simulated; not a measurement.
{"formula": "SrNiN3", "space_group": "C2/m", "property": "Bader charges", "method": {"name": "r²SCAN, with Bader's analysis of the density", "program": "our DFT code", "known_error": "In our tests on over 100 crystals, our DFT code's and VASP's mean charges of an element differed by 0.01 e in the median, and by about 0.3 e at most, in perchlorates, where our DFT code's match a calculation with all the electrons."}, "notes": ["Sites are numbered by element in the order of the structure's list, and are given only where an element's atoms differ by 0.05 e or more.", "A Bader charge is not an oxidation state: in a salt it's usually smaller, and in an alloy it also counts how the atoms share the space.", "Our own script averages the atoms' charges, and gives any maximum of the density on a bond between two like atoms of a non-metal or metalloid to those atoms."], "values": {"mean_charges_e": {"Sr": 1.53, "Ni": 0.64, "N": -0.72}, "charges_of_unlike_sites_e": {"N1": -0.3, "N2": -1.44, "N3": -0.42}, "mean_basin_volumes_Å3": {"Sr": 19.4, "Ni": 15.9, "N": 16.3}}, "structure": {"cell": {"a": 11.387, "b": 4.079, "c": 7.509, "beta": 103.59}, "sites": [["Sr", "4i", 0.1753, 0, 0.3049], ["Ni", "4i", 0.4617, 0, 0.3515], ["N", "4i", 0.3531, 0, 0.9717], ["N", "4i", 0.375, 0, 0.5314], ["N", "4i", 0.3955, 0, 0.1268]], "relaxed_in": "r²SCAN", "starting_structure": "a calculated one from the Alexandria database"}, "ground_state": {"method": "r²SCAN", "program": "our DFT code", "energy_above_hull_meV_per_atom": 58, "magnetic_order": "none"}, "notes_on_the_results": {"notes": ["The remaining notes are on the crystal's structure and ground state.", "At its size, the gap in r²SCAN is typically 20 to 40% too narrow, by our tests, and can be under half the real one."]}, "run_times": {"this_property": ["Our DFT code, r²SCAN single point with Bader charges (10 atoms, 225 k-points): 23 s on 4 vCPUs (AMD EPYC)."]}}